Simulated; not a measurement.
{"material": "Fm-3m LaMg₃(100) on P6₃/mmc AuSn(0001)", "family": "joints between two conductors", "design": {"substrate": "AuSn", "film": "LaMg3", "fit": 1}, "method": "One abrupt interface between two stoichiometric slabs in vacuum, at 0 K, with the film strained to the substrate. Indices are on the axes of each space group's standard setting. Each crystal was relaxed beforehand in r²SCAN+rVV10 in VASP. The learned potential PET-MAD ranked its faces and endings, and with D3 chose the arrangement, and but for magnetic metals and some other magnets set the film's thinning and inner displacements and each slab's far face, which DFT holds as they are. r²SCAN+rVV10 in our DFT code (PAW, 480 eV, dipole correction) relaxed up to 6 Å on each side of the interface, and the same atoms of each slab alone, for up to three pairs of endings. The values are those of the pair with the highest work of separation less the cost of its two cuts, which is the potential's less what the bare slabs gain in DFT.", "check_against_measurements": {"summary": "The works were compared with published values for 30 pairs. The 6 pairs of solid elements, whose values rest on estimated surface energies, were 0.27 J/m² off (root mean square), but the 24 of a metal on a carbide, nitride or boride, mostly measured as liquid drops and then raised by 28% (the median by which the solid metals' calculated surface energies exceed their liquids' measured surface tensions), were 1.3 J/m² too high on average, and their differences hardly beat predicting none (1.15 against 1.26 J/m²). The work functions of 41 faces, nearly all of elements, were 0.31 eV off, and 0.11 eV too low on average. Works between other compounds, and the distance, are unchecked. About a fifth of the library was added after this comparison: most of its magnets, ordered alloys and semimetals, every crystal of over 24 atoms, and those with Pr, Nd or a noble gas.", "properties": {"work of separation": {"bar": "missed, with an error in a change of 1.18 J/m², against a bar of 0.45 and 1.44 for predicting no change", "least_change_taken_as_resolved": "1.45 J/m²"}, "contact potential": {"bar": "missed, with an error in a change of 0.41 eV, against a bar of 0.30 and 0.82 for predicting no change", "least_change_taken_as_resolved": "0.45 eV"}}}, "warnings": ["Nothing tests how far the two crystals would react in time, or whether this interface could be grown. Other faces, endings or oxygen contents can give very different values."], "caution": "Some of these results are doubtful; see the notes after them.", "substrate": {"formula": "AuSn", "space_group": "P6_3/mmc", "lattice_lengths_A": [4.334, 4.334, 5.586], "face": "(0001)", "cells_in_the_ending": 1, "outer_planes_before_relaxing": "Au, Sn at 1.4 Å, Au at 2.8 Å", "on_the_relaxed_bare_face": "each element's outermost atom lies at a depth of 0.0 Å for Au and 1.2 Å for Sn", "bare_work_function_eV": 4.77}, "film": {"formula": "LaMg3", "space_group": "Fm-3m", "lattice_lengths_A": [7.47, 7.47, 7.47], "face": "(100)", "cells_in_the_ending": 1, "outer_planes_before_relaxing": "LaMg, Mg₂ at 1.9 Å", "on_the_relaxed_bare_face": "each element's outermost atom lies at a depth of 0.0 Å for La and 0.3 Å for Mg", "note": "The lattice lengths are the unstrained crystal's, and the bare levels the strained film's.", "bare_work_function_eV": 3.19}, "fit": "3 cells of LaMg₃(100) on 5 of AuSn(0001), with [001] along [1-100], in 81.3 Å² and 98 atoms; the film is strained by +0.5% and −3.3% in the plane and +1.6% along its normal", "values": {"work_of_separation_J_per_m2": 2.86, "shortest_distance_across_A": 2.62, "contact_potential_eV": -1.58}, "standard_errors": {"work_of_separation_J_per_m2": 0.01, "contact_potential_eV": 0.09, "shortest_distance_across_A": 0.01}, "definitions": {"work_of_separation_J_per_m2": "The energy to part the interface into two relaxed slabs, with the film still strained.", "shortest_distance_across_A": "The shortest distance between an atom of the substrate and one of the film.", "contact_potential_eV": "The film's work function less the substrate's, on the bare faces that join.", "standard_errors": "Rough allowances for tied endings, a field in a slab, charge in r²SCAN's bands or a semimetal's gap on the k-mesh. They aren't statistical, and leave out the method's own error."}, "search": ["the learned potential PET-MAD, with D3's dispersion, relaxed 32 placings of 4 pairs of endings, and has a work of separation of 3.08 J/m² for this one", "AuSn ends, before relaxing and in one cell of its face, in Au, Sn at 1.4 Å, Au at 2.8 Å", "LaMg₃ ends, before relaxing and in one cell of its face, in LaMg, Mg₂ at 1.9 Å"], "other_endings": ["in the same DFT with LaMg₃ ending in Mg₂, LaMg at 1.9 Å, which ranks 0.03 J/m² behind: contact potential −1.40 eV and work of separation 2.83 J/m², with a bare work function of 3.37 eV for LaMg₃ and Mg–Au nearest across (its joined cell's furthest atom, of Au, moved 2.57 Å; less sure, for a rearranged joined cell, a rearranged bare slab and the start of a reaction or of mixing)", "in the same DFT with AuSn ending in Sn, Au at 1.4 Å, Sn at 2.8 Å, which ranks 0.92 J/m² behind: contact potential −1.14 eV and work of separation 1.99 J/m², with a bare work function of 4.33 eV for AuSn and Mg–Sn nearest across (its joined cell's furthest atom, of Au, moved 0.97 Å)", "another pair of endings ties with the first, in this ranking or in the potential's alone, so its values could have come first"], "bonding": "shortest distance across 2.62 Å (Mg–Au, the film's atom first); contacts within 1.17 times their covalent radii and 0.7 Å of both atoms' shortest: Mg–Au 19.7 per nm² at 2.62–3.09 Å, La–Au 13.5 per nm² at 2.95–3.41 Å, Mg–Sn 1.2 per nm² at 3.04 Å, La–Sn 6.1 per nm² at 3.11–3.42 Å", "structure": {"cell_A": [[0.0, 7.507, 0.0], [-10.836, -3.754, 0.0], [0.0, 0.0, 40.32]], "symbols": "Sn Au Sn Au Sn Au Sn Au Sn Au Sn Au Sn Au Sn Au Sn Au Sn Au Sn Au Sn Au Sn Au Sn Au Sn Au Sn Au Sn Au Sn Au Sn Au Sn Au Sn Au Sn Au Sn Au Sn Au Sn Au Mg Mg La Mg Mg Mg La Mg Mg Mg La Mg Mg Mg La Mg Mg Mg La Mg Mg Mg La Mg Mg Mg La Mg Mg Mg La Mg Mg Mg La Mg Mg Mg La Mg Mg Mg La Mg Mg Mg La Mg", "substrate_atoms": 50, "positions_from_the_learned_potential_A": [[-6.51, 1.25, 6.55], [-8.67, 0.0, 7.74], [-8.67, 2.5, 9.19], [-8.67, -0.0, 10.62], [-6.5, 1.25, 12.02], [-8.67, 0.0, 13.42], [-8.76, 2.47, 14.8], [-8.58, -0.12, 16.17], [-6.56, 1.19, 17.6], [-8.39, -0.37, 19.3], [-2.17, 1.25, 6.55], [-4.34, 0.0, 7.74], [-4.34, 2.5, 9.19], [-4.34, -0.0, 10.62], [-2.17, 1.25, 12.02], [-4.33, 0.0, 13.42], [-4.31, 2.46, 14.77], [-4.35, -0.06, 16.36], [-2.23, 1.49, 17.31], [-5.14, -0.53, 19.33], [-4.34, 5.0, 6.55], [-6.51, 3.75, 7.74], [-6.5, -1.25, 9.19], [-6.5, 3.75, 10.62], [-4.33, 5.0, 12.02], [-6.5, 3.75, 13.42], [-6.44, -1.29, 14.81], [-6.56, 3.53, 16.17], [-4.61, 4.76, 17.42], [-4.47, 4.02, 20.13], [-8.68, -2.5, 6.55], [-0.01, 0.0, 7.74], [-0.0, 2.5, 9.19], [-0.0, -0.0, 10.62], [-8.67, -2.5, 12.02], [0.0, 0.0, 13.42], [-0.02, 2.47, 14.81], [-0.02, 0.03, 16.49], [-8.5, -2.59, 17.4], [-8.65, 2.85, 19.37], [-0.01, 5.0, 6.55], [-2.17, 3.75, 7.74], [-2.17, 6.26, 9.19], [-2.17, 3.75, 10.62], [0.0, 5.0, 12.02], [-2.17, 3.75, 13.42], [-2.14, 6.33, 14.84], [-2.16, 3.96, 16.25], [-10.51, 1.11, 17.56], [-1.76, 3.39, 19.3], [-5.09, -0.51, 33.77], [-1.47, -0.5, 33.77], [-3.28, 1.37, 31.76], [-3.28, 5.12, 31.77], [-1.47, -0.51, 29.89], [-5.08, -0.51, 29.89], [-3.28, 5.12, 28.04], [-3.28, 1.37, 28.04], [-5.08, -0.51, 26.14], [-1.47, 7.0, 26.14], [-3.27, 1.27, 24.2], [-3.23, 5.14, 24.46], [-1.41, 6.96, 22.23], [-4.48, -1.15, 21.91], [-2.23, 6.27, 18.77], [-3.36, 1.46, 20.51], [-1.47, 3.24, 33.77], [-8.69, -0.5, 33.77], [-10.5, 1.37, 31.76], [-10.5, -2.39, 31.77], [-8.7, -0.51, 29.89], [-1.46, 3.24, 29.89], [-10.5, -2.39, 28.04], [-10.5, 1.37, 28.04], [-1.47, 3.24, 26.14], [-8.7, -0.51, 26.14], [-10.51, 1.31, 24.22], [-10.55, -2.4, 24.29], [-8.83, -0.71, 22.25], [-1.93, 3.75, 22.0], [-10.59, -2.4, 19.95], [-10.41, 1.21, 20.61], [-8.7, 3.24, 33.77], [-5.08, 3.25, 33.77], [-6.89, -2.38, 31.76], [-6.89, 1.37, 31.77], [-5.08, 3.24, 29.89], [-8.69, 3.24, 29.89], [-6.89, 1.37, 28.04], [-6.89, 5.12, 28.04], [-8.7, 3.24, 26.14], [-5.08, 3.24, 26.14], [-6.9, -2.28, 24.25], [-6.92, 1.4, 24.37], [-4.94, 3.42, 22.65], [-8.86, 3.39, 22.32], [-6.65, 1.41, 21.02], [-6.99, 5.0, 20.38]], "relaxed_positions_A": [[-6.51, 1.25, 6.55], [-8.67, 0.0, 7.74], [-8.67, 2.5, 9.19], [-8.67, -0.0, 10.62], [-6.5, 1.25, 12.02], [-8.67, 0.0, 13.42], [-8.74, 2.46, 14.8], [-8.6, -0.11, 16.18], [-6.59, 1.23, 17.57], [-8.42, -0.41, 19.26], [-2.17, 1.25, 6.55], [-4.34, 0.0, 7.74], [-4.34, 2.5, 9.19], [-4.34, -0.0, 10.62], [-2.17, 1.25, 12.02], [-4.33, 0.0, 13.42], [-4.31, 2.44, 14.78], [-4.33, -0.02, 16.37], [-2.2, 1.52, 17.32], [-5.16, -0.53, 19.32], [-4.34, 5.0, 6.55], [-6.51, 3.75, 7.74], [-6.5, -1.25, 9.19], [-6.5, 3.75, 10.62], [-4.33, 5.0, 12.02], [-6.5, 3.75, 13.42], [-6.44, -1.27, 14.82], [-6.55, 3.57, 16.15], [-4.62, 4.81, 17.41], [-4.53, 4.0, 20.1], [-8.68, -2.5, 6.55], [-0.01, 0.0, 7.74], [-0.0, 2.5, 9.19], [-0.0, -0.0, 10.62], [-8.67, -2.5, 12.02], [0.0, 0.0, 13.42], [-0.02, 2.44, 14.85], [-0.03, -0.01, 16.51], [-8.53, -2.6, 17.4], [-8.76, 2.92, 19.39], [-0.01, 5.0, 6.55], [-2.17, 3.75, 7.74], [-2.17, 6.26, 9.19], [-2.17, 3.75, 10.62], [0.0, 5.0, 12.02], [-2.17, 3.75, 13.42], [-2.14, 6.31, 14.82], [-2.13, 4.0, 16.3], [-10.46, 1.13, 17.64], [-1.79, 3.4, 19.33], [-5.1, -0.52, 33.85], [-1.48, -0.51, 33.85], [-3.29, 1.36, 31.84], [-3.29, 5.11, 31.86], [-1.48, -0.52, 29.97], [-5.09, -0.52, 29.97], [-3.29, 5.11, 28.12], [-3.29, 1.35, 28.12], [-5.1, -0.52, 26.23], [-1.48, 6.98, 26.23], [-3.3, 1.28, 24.27], [-3.24, 5.14, 24.5], [-1.47, 6.91, 22.28], [-4.56, -1.1, 21.93], [-2.26, 6.29, 18.78], [-3.4, 1.5, 20.55], [-1.48, 3.23, 33.85], [-8.7, -0.51, 33.85], [-10.51, 1.36, 31.84], [-10.51, -2.4, 31.86], [-8.71, -0.52, 29.97], [-1.47, 3.23, 29.97], [-10.51, -2.4, 28.12], [-10.51, 1.35, 28.12], [-1.48, 3.23, 26.23], [-8.71, -0.52, 26.23], [-10.49, 1.3, 24.29], [-10.58, -2.38, 24.28], [-8.76, -0.67, 22.32], [-1.87, 3.64, 22.09], [-10.6, -2.36, 20.11], [-10.4, 1.2, 20.68], [-8.71, 3.23, 33.85], [-5.09, 3.24, 33.85], [-6.9, -2.39, 31.84], [-6.9, 1.35, 31.86], [-5.09, 3.23, 29.97], [-8.7, 3.23, 29.97], [-6.9, 1.35, 28.12], [-6.9, 5.11, 28.12], [-8.71, 3.23, 26.23], [-5.1, 3.23, 26.23], [-6.91, -2.33, 24.32], [-6.92, 1.38, 24.36], [-4.91, 3.43, 22.63], [-8.86, 3.39, 22.39], [-6.69, 1.47, 20.92], [-7.01, 5.03, 20.43]], "largest_force_eV_per_A": 0.039}, "notes_on_the_results": {"warnings": ["The joined cell has rearranged, moving an atom of Au in AuSn by 2.3 Å and an atom of La in LaMg₃ by 2.4 Å, and another search could end elsewhere.", "Alone, the slab of AuSn has rearranged, moving an atom of Au by 3.1 Å. Its bare levels are that slab's, and the work is measured against it."]}, "run_times": ["structure search with the learned potential PET-MAD and D3 (98 atoms): 217 s on 16 vCPUs (AMD EPYC).", "r²SCAN+rVV10 relaxation of a slab in our DFT code, 7 runs (48 to 98 atoms): 27 to 216 s each on 16 vCPUs (AMD EPYC, Intel Xeon).", "r²SCAN+rVV10 single point of a slab in our DFT code, 7 runs (48 to 98 atoms): 71 to 423 s each on 16 vCPUs (AMD EPYC, Intel Xeon)."]}